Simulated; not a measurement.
{"formula": "NaZnMoF6", "space_group": "P-31c", "property": "a calculation that gave no result", "of": {"calculation": "magnetocrystalline anisotropy", "settings": {"functional": "r2SCAN", "self-consistent": false}}, "method": {"name": "magnetocrystalline anisotropy, for the crystal as relaxed in r²SCAN+U (U = 2.7 eV on Mo)", "program": "dft"}, "notes": ["The remaining notes are on the crystal's structure and ground state.", "The gap in r²SCAN+U may be too narrow, but a U on Mo or W can also open a gap in a crystal that is really a metal.", "r²SCAN+U can choose the wrong magnetic order, or give one to a crystal that really has none."], "caution": "The crystal's structure or ground state is in some doubt; see the notes after the results.", "structure": {"cell": {"a": 5.445, "c": 9.375}, "sites": [["Na", "2b", 0, 0, 0], ["Zn", "2c", "1/3", "2/3", 0.25], ["Mo", "2d", "2/3", "1/3", 0.25], ["F", "12i", 0.0045, 0.355, 0.1376]], "relaxed_in": "r²SCAN+U (U = 2.7 eV on Mo)", "starting_structure": "a calculated one from the Alexandria database"}, "ground_state": {"method": "r²SCAN+U", "program": "dft", "energy_above_hull_meV_per_atom": 15, "magnetic_order": "antiferromagnetic", "kind_of_order_is_decided_in_this_method": false}, "notes_on_the_results": {"notes": ["The anisotropy is not settled, since second variation couldn't be solved, and self-consistent runs alone aren't made for an order of so low a symmetry. The finest k-mesh has 24 points, with a smearing of 0.05 eV.", "The remaining notes are on the crystal's structure and ground state.", "The magnetic order is undecided, since the lowest states are too close to rank with confidence."]}, "run_times": {"this_calculation": ["r²SCAN single point with force-theorem magnetic anisotropy, stopped by an error (36 atoms, 24 k-points, spin-polarised): 88 s on 16 vCPUs (Intel Xeon).", "r²SCAN single point (36 atoms, 24 k-points, spin-polarised): 11 s on 16 vCPUs (AMD EPYC).", "pymatgen, Ewald sums of magnetic dipoles: 1 s on 4 vCPUs (AMD EPYC).", "Together these used 26 vCPU-minutes."]}}